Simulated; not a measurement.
{"material": "amorphous Hf₆₀Zr₂₈Ti₁₂ oxide", "nominal_atomic_percent": {"Hf": 20.0, "O": 66.67, "Ti": 4.0, "Zr": 9.33}, "how_its_cells_were_made": "The learned potential PET-MAD-S 1.6 cooled 6 melts of about 100 atoms (starting temperature 4100 to 4400 K) at 91 to 98 K/ps, with its pressure corrected to DFT's, to 45% of their starting temperature, and then to 300 K in a few ps. VASP, in r²SCAN+rVV10 without spin, then relaxed each glass's atoms and volume at 0 K. Springs kept the hot anions from pairing. So fast a quench leaves more disorder than a real glass has, and the composition may really crystallise or unmix.", "cell": "Number 4 of 6. One cell's values scatter about the glass's.", "atoms_in_the_cell": {"Hf": 20, "O": 66, "Ti": 4, "Zr": 9}, "structure": {"method": "A learned potential's quench, last relaxed in r²SCAN+rVV10 by our DFT code.", "cubic_cell_side_angstrom": 10.759, "positions_angstrom": {"Hf": [[3.0, 4.59, 0.76], [1.68, 9.18, 6.27], [9.36, 6.35, 4.47], [10.04, 8.38, 8.45], [3.3, 3.23, 3.68], [5.47, 9.84, 7.36], [7.83, 2.1, 1.09], [3.09, 1.32, 6.31], [1.8, 6.61, 3.76], [9.23, 0.22, 5.86], [1.73, 4.55, 6.26], [10.28, 10.44, 0.37], [9.1, 3.37, 6.89], [5.8, 4.07, 6.2], [3.76, 7.85, 1.29], [6.28, 5.08, 2.33], [5.17, 1.64, 9.7], [5.96, 1.2, 4.35], [1.14, 10.17, 3.23], [9.83, 7.33, 1.26]], "O": [[1.93, 3.53, 2.26], [9.61, 2.11, 5.12], [10.7, 9.13, 1.92], [7.2, 2.74, 5.59], [4.75, 5.64, 7.27], [1.41, 8.38, 8.19], [1.02, 0.23, 10.04], [8.1, 8.33, 0.83], [0.23, 3.8, 7.31], [9.68, 1.85, 0.06], [6.68, 6.08, 9.52], [4.17, 0.82, 8.1], [4.64, 2.73, 5.25], [9.44, 2.99, 2.36], [0.02, 6.38, 2.84], [1.23, 8.42, 4.36], [9.21, 4.49, 5.24], [8.51, 0.21, 1.53], [2.88, 7.29, 6.08], [3.67, 5.82, 9.96], [10.19, 6.48, 8.11], [7.98, 8.06, 8.69], [9.1, 1.48, 7.55], [8.38, 7.17, 5.99], [1.98, 2.75, 5.17], [9.12, 3.91, 8.95], [1.32, 3.91, 10.55], [1.74, 0.31, 7.38], [4.46, 4.2, 2.23], [5.27, 9.1, 0.74], [7.53, 10.35, 7.08], [2.18, 10.73, 4.93], [2.14, 5.49, 8.09], [10.0, 10.35, 4.06], [4.13, 1.43, 3.17], [3.08, 3.25, 7.4], [0.76, 0.89, 1.87], [3.07, 8.43, 10.16], [9.16, 10.22, 9.4], [4.88, 0.22, 5.75], [8.07, 5.13, 3.25], [6.22, 10.57, 9.19], [5.61, 6.64, 1.29], [8.62, 7.78, 3.2], [2.44, 6.33, 1.68], [7.1, 4.09, 0.73], [5.58, 3.37, 8.29], [6.99, 2.6, 3.04], [6.11, 10.38, 2.95], [3.51, 9.24, 7.44], [5.68, 8.03, 6.02], [5.72, 5.4, 4.66], [9.97, 5.7, 0.12], [7.65, 0.1, 4.67], [7.29, 2.07, 9.7], [5.9, 1.41, 0.86], [3.9, 7.43, 3.55], [2.92, 9.51, 2.12], [4.01, 3.32, 10.2], [7.46, 4.81, 7.25], [3.7, 0.55, 10.63], [10.55, 8.4, 10.39], [0.58, 5.89, 5.26], [3.02, 5.1, 4.62], [5.39, 8.06, 8.57], [10.39, 9.45, 6.67]], "Ti": [[7.95, 0.5, 8.68], [3.86, 4.38, 8.61], [8.56, 3.24, 3.99], [4.49, 6.87, 5.16]], "Zr": [[2.59, 10.33, 9.18], [0.3, 2.7, 1.2], [8.17, 9.71, 3.03], [6.59, 7.95, 10.4], [6.99, 6.92, 7.38], [4.57, 0.07, 1.69], [0.07, 5.0, 9.19], [7.23, 4.23, 9.41], [3.28, 7.32, 8.39]]}}, "density": {"method": "The volume that VASP's r²SCAN+rVV10 gave after the learned potential's quench.", "known_error": "It was 4% from the measured density (root mean square) in 45 oxide glasses and dense films.", "g_per_cm3": 7.52}, "thermal_conductivity": {"method": "Calculated by the harmonic theory of Allen and Feldman, in r²SCAN+rVV10 without spin, by our plane-wave PAW DFT code. That relaxed the cell's atoms again at its volume, to 0.003 eV/Å, and found its force constants by perturbation theory, at 500 eV and Γ. They were interpolated to 4×4×4 wavevectors, with the long-ranged forces of the Born charges. A mode's diffusivity sums its couplings to the others by the heat flux, and we gave that sum's delta function a Gaussian's standard deviation of 1.2 meV, which is four spacings of the lower half of the modes. The modes have Bose–Einstein statistics, and the structure is frozen at every temperature. Anharmonicity, the long free paths of sound waves, any electrons' heat and a film's interfaces are left out.", "known_error": "It usually reads low, and it failed its check on films. For about 55 bulk oxide glasses at room temperature, it gave a median 0.8 of the measured value, and 0.65 to 1.1 for eight in ten. About a quarter of those were measured as diffusivities, which we multiplied by our own heat capacities. For 19 oxide and nitride films the median was 0.8 too, but that range was 0.5 to 1.6, and it predicted the changes between one laboratory's films no better than assuming none. In–Zn and In–Ga–Zn oxides read 0.45 to 0.75, and no oxide of Hf or Zr could be checked. Other temperatures are nearly unchecked, and the cold values can be much lower still, as Si₃N₄'s was at 100 K.", "at_300_k_w_per_m_k": 0.881, "along_x_y_and_z_at_300_k_w_per_m_k": [0.831, 0.852, 0.958], "by_temperature_w_per_m_k": {"100 K": 0.409, "150 K": 0.583, "200 K": 0.715, "250 K": 0.811, "300 K": 0.881, "400 K": 0.968, "500 K": 1.02, "600 K": 1.05}}, "dielectric_response": {"method": "Perturbation theory in r²SCAN+rVV10 by our DFT code, on a shifted 2×2×2 mesh, with the ions' part from the harmonic modes at Γ. One soft mode can dominate that part in a cell.", "known_error": "These weren't themselves checked against measurements. In 356 oxide cells both constants were a median 2% above those of a method in VASP, whose static constant erred by about 25% against measured oxides. That one was 1.6 to 1.8 times too high for five of nine films with much La or Zr, and only 0.4 to 0.6 of the four highest measured constants, those of Nb₂O₅, SrTa₂O₆, LaLuO₃ and a bismuth borate.", "electronic_dielectric_constant": 4.48, "static_dielectric_constant": 20.1, "mean_born_charges_e": {"Hf": 5.13, "O": -2.53, "Ti": 4.52, "Zr": 5.13}}, "run_times": ["r²SCAN+rVV10 relaxation, perturbation theory with a field and Allen–Feldman sums in our DFT code (99 atoms): 730 s on 16 vCPUs (AMD EPYC)."]}